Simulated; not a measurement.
{"material": "amorphous SiO₂/largely crystalline HfO₂ with an oxide layer of 50% Mg and 50% V, at 3.6×10¹⁴ cations/cm²", "family": "thinner and thicker dipole layers between amorphous silica and largely crystalline hafnia", "design": {"dopant": "V", "codopant": "Mg", "share": 50, "cations": 4}, "added_cations_1e14_per_cm2": {"Mg": 1.81, "V": 1.81}, "method": "Learned potentials made this structure. NEP89 quenched the two films, and PET-MAD relaxed them, and then, with every mass set to 25 u, melted the middle of the stack at 5000 K, held it at 3200 K for 4.5 ps, cooled it to 1400 K in 9 ps and then to 100 K, and relaxed it. r²SCAN at 500 eV (PAW, Γ point, dipole correction) then relaxed it for up to 12 steps, towards 0.12 eV/Å. Atoms tagged 0 stayed where the potentials put them, and those tagged 2 moved as one body. The undoped stacks' and crystalline oxides' values were calculated beforehand in the DFT code, with the same PAW files. A threshold shift is the vacuum step of a blank, which is the same stack with a layer of HfO₂, less this stack's. The blank's layer has as many cations as this one. What HSE06 adds to the blank is taken from a blank with eight. No cell was tested for whether bonds still join the silica to the hafnia.", "check_against_measurements": "At this dose the method failed its check. With La, Al and Y, mean shifts from the blank were 0.165 V off, where predicting no shift gives 0.166, though the three came out in the measured order. From the stack with no layer, which wasn't the check's zero, they were 0.05 V off. The measured values were interpolated or scaled from other doses, and the other elements and quantities are unchecked at this one. Measured with Mg alone, in other stacks: −0.2 V (Ritzenthaler et al., ICICDT 2015) and −0.5 V (Sato et al., VLSI Symposium 2008), both at unknown doses. No measured shift was compared for V.", "limits": "There is no silicon channel, gate metal or fixed charge, and the layer was put at the interface by hand. The potentials have no explicit long-range electrostatics. PET-MAD's energies favour large dipoles more than r²SCAN's do, so it probably exaggerates differences between layers. The slab's free faces can set its gap. The melt's height is fixed by an assumed volume for each oxide, which the added thickness mostly repeats.", "note": "This is one small glass. Its step scatters from glass to glass by 0.6 to 1.2 V, depending on the layer, so only the mean of many is a prediction. A state's shares are as the DFT code divides it among the atoms, and another division would give other shares.", "zero_of_the_shifts": "The blank only adds HfO₂ to HfO₂, which should shift nothing, yet its vacuum step lies 0.21 ± 0.05 V from that of the stack with no layer, for an unknown cause. So the zero of these shifts is unsure by about that much, and those from the blank were mostly more negative than the measured ones. This layer's mean shift is negative from the blank and positive from the stack with no layer, so the calculation doesn't show which way it moves a threshold.", "threshold_shift_of_all_cells_V": {"mean": -0.188, "standard_error": 0.069, "cells": 125, "mean_from_the_stack_with_no_layer": 0.022}, "r2SCAN": {"vacuum_step_hafnia_less_silica_eV": -0.125, "slab_gap_eV": 1.314, "highest_filled_state_shares": {"Si": 0.0, "O": 0.95, "Hf": 0.05, "Mg": 0.0, "V": 0.0}, "lowest_empty_state_shares": {"Si": 0.0, "O": 0.24, "Hf": 0.03, "Mg": 0.0, "V": 0.73}, "threshold_shift_V": -1.433, "largest_force_left_eV_per_angstrom": 0.087, "dopants": {"Mg": {"effective_coordination_number": 3.82, "oxygen_bond_angstrom": 2.008, "share_of_its_oxygens_on_Si": 0.67, "share_of_its_oxygens_on_Hf": 0.67}, "V": {"effective_coordination_number": 4.14, "oxygen_bond_angstrom": 1.747, "share_of_its_oxygens_on_Si": 0.11, "share_of_its_oxygens_on_Hf": 0.89}}, "Si_O_Si_bridges": 44, "oxygens_on_one_Si": 8, "O_O_bonds": 0}, "structure_from_the_learned_potentials": {"cell_angstrom": [10.5, 10.5, 28.0], "elements": "Si O Si O Si O Si Si O O O Si O Si O O O Si O O O O Si O Si O O O O Si O O O O O O Si Si Si Si Si O O O O O Si O O O O O O O O O Si O O O Si Si O O O Si O Si O O Si Si O O Hf Hf O O Hf O Hf O O O O Hf Hf O Hf O Hf O O Hf O O O O O Hf O Hf O O O O Hf O O O O Hf O O Hf O O Hf Hf O O Hf O Hf Hf O Hf O O O Hf O O O Hf O O O O O O Hf Hf O Mg O O V O V O O Mg O O", "tags": "01010000111111011111110110011001001011101000011110000010000101001101001012122112212112211222111221112121111122121111221112221212122122122212122211111111111", "positions_angstrom": [[3.743, 9.258, 7.415], [3.868, 1.613, 11.108], [0.996, 9.025, 6.573], [0.84, 3.47, 12.336], [5.669, 6.847, 7.581], [3.729, 0.395, 7.628], [1.188, 6.043, 6.254], [9.689, 3.949, 6.022], [8.998, 5.513, 13.28], [7.181, 7.461, 13.772], [4.348, 4.272, 10.842], [8.72, 1.25, 9.451], [1.676, 7.339, 10.356], [0.934, 3.227, 10.695], [6.398, 7.084, 9.006], [5.628, 5.0, 13.008], [5.348, 10.224, 12.407], [4.254, 5.066, 12.246], [0.121, 4.463, 10.055], [9.156, 0.01, 10.437], [6.26, 2.13, 11.047], [10.084, 3.529, 17.062], [3.985, 4.706, 6.375], [0.489, 1.707, 10.708], [1.551, 4.59, 13.276], [5.349, 4.508, 5.449], [6.988, 3.467, 7.283], [8.653, 2.627, 10.3], [0.696, 9.179, 14.999], [10.188, 5.199, 8.688], [9.614, 4.097, 7.65], [0.16, 10.372, 12.664], [8.946, 6.193, 8.973], [3.477, 3.138, 6.614], [1.88, 8.411, 12.809], [4.702, 2.614, 8.695], [5.213, 1.294, 11.976], [8.461, 6.922, 12.884], [3.877, 2.9, 10.089], [4.295, 1.884, 7.311], [7.42, 3.294, 11.107], [2.595, 9.152, 6.266], [4.532, 5.652, 7.626], [8.241, 4.316, 5.317], [0.747, 9.041, 8.184], [2.31, 3.23, 9.846], [2.176, 7.136, 11.882], [7.795, 7.095, 11.312], [1.281, 5.974, 12.524], [8.18, 1.117, 6.279], [0.695, 7.567, 5.907], [9.844, 1.242, 8.288], [0.072, 10.287, 6.085], [0.232, 5.026, 5.436], [1.381, 9.864, 10.453], [2.716, 5.594, 5.85], [6.854, 4.629, 6.132], [5.634, 1.477, 6.498], [7.288, 1.22, 8.69], [7.15, 4.733, 10.357], [9.772, 1.103, 6.637], [0.159, 0.197, 11.083], [5.046, 8.304, 7.078], [3.22, 8.6, 8.808], [3.778, 6.665, 11.991], [7.577, 6.261, 9.904], [6.85, 6.189, 6.641], [1.728, 8.685, 9.428], [0.929, 5.877, 7.865], [10.278, 2.436, 5.838], [0.444, 8.942, 13.403], [7.044, 1.832, 7.194], [9.68, 8.024, 13.031], [3.088, 3.122, 20.67], [8.522, 10.3, 18.517], [1.839, 6.614, 22.257], [5.942, 4.868, 22.68], [10.024, 1.367, 14.838], [6.141, 7.185, 15.671], [0.693, 4.864, 22.683], [1.84, 3.116, 22.256], [9.486, 1.466, 19.095], [8.337, 3.115, 20.671], [7.964, 1.617, 17.217], [7.433, 5.03, 17.921], [9.751, 8.364, 21.152], [7.089, 3.116, 22.257], [5.358, 2.841, 16.108], [8.501, 3.27, 18.582], [0.695, 8.364, 22.677], [4.502, 8.368, 21.152], [5.616, 10.118, 20.867], [1.961, 8.066, 17.943], [1.331, 0.785, 15.549], [2.849, 0.488, 14.372], [0.694, 1.366, 22.679], [8.336, 6.619, 20.67], [4.268, 1.131, 18.95], [1.532, 10.454, 17.34], [5.603, 4.483, 17.405], [3.136, 4.869, 22.629], [8.655, 6.596, 18.329], [0.365, 6.612, 20.867], [4.334, 10.457, 16.649], [8.068, 2.861, 15.058], [4.268, 8.331, 18.994], [3.224, 9.953, 18.425], [9.991, 6.786, 16.881], [0.367, 3.116, 20.866], [3.086, 10.115, 20.669], [4.62, 6.433, 16.886], [9.752, 4.864, 21.153], [6.926, 0.419, 15.152], [4.412, 4.934, 18.979], [4.739, 0.049, 14.647], [6.633, 10.2, 18.289], [8.386, 1.37, 22.628], [1.838, 10.114, 22.254], [0.26, 8.567, 16.989], [1.96, 2.599, 16.279], [6.42, 2.917, 18.521], [9.752, 1.367, 21.153], [5.944, 1.366, 22.682], [7.088, 6.617, 22.255], [5.722, 1.27, 17.574], [3.136, 8.366, 22.627], [3.3, 6.573, 18.432], [3.136, 1.368, 22.622], [1.94, 5.152, 17.4], [8.383, 4.867, 22.625], [4.502, 4.867, 21.153], [9.594, 4.913, 19.11], [8.387, 8.367, 22.629], [8.336, 10.118, 20.671], [6.294, 3.555, 14.297], [5.616, 3.117, 20.868], [3.087, 6.617, 20.67], [5.945, 8.369, 22.679], [5.201, 1.941, 13.496], [0.363, 10.115, 20.867], [9.321, 10.072, 16.652], [4.504, 1.366, 21.151], [7.09, 10.116, 22.258], [5.615, 6.618, 20.865], [5.722, 8.296, 12.724], [7.331, 7.606, 17.111], [0.767, 4.428, 14.679], [1.063, 4.032, 16.488], [9.56, 8.503, 18.864], [8.402, 1.182, 15.604], [3.151, 4.39, 13.273], [6.36, 5.185, 15.513], [9.379, 3.711, 13.754], [7.723, 3.315, 12.685], [4.999, 8.578, 14.578]]}, "structure_after_r2SCAN": {"cell_angstrom": [10.5, 10.5, 28.0], "elements": "Si O Si O Si O Si Si O O O Si O Si O O O Si O O O O Si O Si O O O O Si O O O O O O Si Si Si Si Si O O O O O Si O O O O O O O O O Si O O O Si Si O O O Si O Si O O Si Si O O Hf Hf O O Hf O Hf O O O O Hf Hf O Hf O Hf O O Hf O O O O O Hf O Hf O O O O Hf O O O O Hf O O Hf O O Hf Hf O O Hf O Hf Hf O Hf O O O Hf O O O Hf O O O O O O Hf Hf O Mg O O V O V O O Mg O O", "tags": "01010000111111011111110110011001001011101000011110000010000101001101001012122112212112211222111221112121111122121111221112221212122122122212122211111111111", "positions_angstrom": [[3.743, 9.258, 7.415], [3.891, 1.902, 11.176], [0.996, 9.025, 6.573], [1.046, 3.639, 12.324], [5.669, 6.847, 7.581], [3.729, 0.395, 7.628], [1.188, 6.043, 6.254], [9.689, 3.949, 6.022], [9.033, 5.724, 13.259], [7.369, 7.834, 13.673], [4.414, 4.499, 10.714], [8.721, 1.327, 9.446], [1.617, 7.488, 10.372], [1.037, 3.378, 10.694], [6.398, 7.084, 9.006], [5.8, 5.289, 12.826], [5.462, 10.557, 12.365], [4.397, 5.314, 12.115], [0.143, 4.565, 10.086], [9.192, 0.156, 10.492], [6.302, 2.372, 10.985], [10.335, 3.983, 17.01], [3.985, 4.706, 6.375], [0.53, 1.886, 10.68], [1.747, 4.795, 13.23], [5.349, 4.508, 5.449], [6.988, 3.467, 7.283], [8.678, 2.759, 10.178], [0.847, 9.506, 14.926], [10.188, 5.199, 8.688], [9.614, 4.097, 7.65], [0.3, 10.588, 12.63], [8.946, 6.193, 8.973], [3.477, 3.138, 6.614], [2.031, 8.613, 12.774], [4.702, 2.614, 8.695], [5.28, 1.612, 11.976], [8.598, 7.157, 12.814], [3.924, 3.091, 10.057], [4.295, 1.884, 7.311], [7.526, 3.446, 11.079], [2.595, 9.152, 6.266], [4.532, 5.652, 7.626], [8.241, 4.316, 5.317], [0.747, 9.041, 8.184], [2.36, 3.404, 9.771], [2.256, 7.321, 11.848], [7.928, 7.274, 11.24], [1.386, 6.153, 12.486], [8.18, 1.117, 6.279], [0.695, 7.567, 5.907], [9.844, 1.242, 8.288], [0.072, 10.287, 6.085], [0.232, 5.026, 5.436], [1.427, 10.048, 10.366], [2.716, 5.594, 5.85], [6.854, 4.629, 6.132], [5.634, 1.477, 6.498], [7.288, 1.22, 8.69], [7.19, 4.87, 10.374], [9.772, 1.103, 6.637], [0.226, 0.375, 11.053], [5.046, 8.304, 7.078], [3.22, 8.6, 8.808], [3.855, 6.878, 11.854], [7.618, 6.364, 9.908], [6.85, 6.189, 6.641], [1.734, 8.789, 9.428], [0.929, 5.877, 7.865], [10.278, 2.436, 5.838], [0.598, 9.163, 13.361], [7.044, 1.832, 7.194], [9.87, 8.211, 12.942], [3.327, 3.707, 20.548], [8.757, 10.87, 18.419], [2.079, 7.199, 22.134], [6.182, 5.454, 22.558], [10.183, 1.927, 14.636], [6.362, 7.643, 15.586], [0.932, 5.45, 22.561], [2.079, 3.701, 22.134], [9.721, 2.037, 18.977], [8.577, 3.701, 20.548], [8.169, 2.106, 17.14], [7.636, 5.572, 17.768], [9.99, 8.949, 21.03], [7.329, 3.702, 22.135], [5.521, 3.318, 16.013], [8.713, 3.825, 18.471], [0.934, 8.95, 22.555], [4.741, 8.953, 21.03], [5.856, 10.703, 20.745], [2.189, 8.552, 17.832], [1.43, 1.189, 15.42], [2.985, 0.817, 14.321], [0.934, 1.952, 22.557], [8.576, 7.204, 20.548], [4.486, 1.678, 18.83], [1.73, 10.921, 17.216], [5.803, 4.982, 17.294], [3.375, 5.455, 22.506], [8.835, 7.133, 18.237], [0.605, 7.198, 20.745], [4.568, 10.937, 16.588], [8.227, 3.349, 15.074], [4.486, 8.89, 18.872], [3.422, 10.498, 18.337], [10.206, 7.274, 16.818], [0.607, 3.702, 20.744], [3.325, 10.701, 20.547], [4.852, 6.955, 16.798], [9.992, 5.45, 21.031], [7.14, 0.875, 15.072], [4.654, 5.488, 18.877], [4.884, 0.456, 14.607], [6.872, 10.726, 18.227], [8.626, 1.955, 22.506], [2.078, 10.7, 22.132], [0.482, 9.031, 16.942], [2.175, 2.958, 16.182], [6.641, 3.447, 18.401], [9.992, 1.952, 21.03], [6.183, 1.952, 22.56], [7.327, 7.202, 22.133], [5.944, 1.774, 17.485], [3.376, 8.952, 22.505], [3.545, 7.112, 18.333], [3.375, 1.953, 22.5], [2.236, 5.575, 17.259], [8.623, 5.453, 22.503], [4.741, 5.453, 21.031], [9.792, 5.469, 18.986], [8.626, 8.952, 22.506], [8.575, 10.703, 20.549], [6.485, 3.954, 14.237], [5.855, 3.702, 20.746], [3.326, 7.202, 20.548], [6.184, 8.954, 22.557], [5.332, 2.297, 13.467], [0.603, 10.701, 20.744], [9.598, 10.684, 16.498], [4.743, 1.952, 21.029], [7.329, 10.702, 22.135], [5.855, 7.204, 20.743], [5.92, 8.707, 12.696], [7.571, 8.155, 16.972], [0.966, 4.741, 14.629], [1.327, 4.418, 16.427], [9.787, 9.064, 18.735], [8.608, 1.626, 15.536], [3.344, 4.631, 13.191], [6.502, 5.64, 15.369], [9.574, 3.931, 13.727], [7.904, 3.45, 12.63], [5.195, 8.993, 14.525]]}, "run_times": ["melt and quench of 2 cells with the learned potential PET-MAD, 64 runs (155 atoms): 1,816 to 5,618 s each on 4 vCPUs (AMD EPYC, Intel Xeon).", "r²SCAN relaxation, 128 runs (155 atoms): 90 to 798 s each on 16 vCPUs (AMD EPYC, Intel Xeon).", "HSE06 single point, 4 runs (155 atoms): 434 to 780 s each on 16 vCPUs (AMD EPYC)."]}